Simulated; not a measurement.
{"formula": "Sr5Mg4Zn", "space_group": "P4/mmm", "property": "plasma frequency and Fermi velocity", "method": {"name": "r²SCAN", "program": "The DFT code and BoltzTraP2 26.3.1", "known_error": "In our tests on 28 metals, its plasma frequencies missed the measured ones by 13% in the median and were mostly too high, most of all in the magnets Fe and FeSn, at 1.7 and 2.6 times the measured."}, "notes": ["BoltzTraP2 interpolated the bands from 429 irreducible k-points. The sums over the Fermi surface are at 300 K, without spin–orbit coupling. The plasma frequency is Drude's, unscreened. All electrons are taken to have one mean free path λ, which isn't calculated. Correlations that make electrons heavier are left out."], "structure": {"cell": {"a": 4.07, "c": 21.3}, "sites": [["Sr", "1a", 0, 0, 0], ["Sr", "2g", 0, 0, 0.2057], ["Sr", "2g", 0, 0, 0.4125], ["Mg", "2h", 0.5, 0.5, 0.1031], ["Mg", "2h", 0.5, 0.5, 0.3077], ["Zn", "1d", 0.5, 0.5, 0.5]], "relaxed_in": "r²SCAN", "starting_structure": "a calculated one from the Alexandria database"}, "values": {"plasma_frequency_eV": 4.16, "rms_fermi_velocity_1e5_m_per_s": 5.35, "resistivity_times_mean_free_path_1e-16_ohm_m2": 16.8, "lowest_plasma_frequency_eV": 4.15, "highest_plasma_frequency_eV": 4.18, "resistivity_times_mean_free_path_along_best_axis_1e-16_ohm_m2": 16.7, "resistivity_times_mean_free_path_along_worst_axis_1e-16_ohm_m2": 17.2}, "ground_state": {"method": "r²SCAN", "program": "dft", "energy_above_hull_meV_per_atom": 42, "magnetic_order": "none"}, "notes_on_the_results": {"notes": ["The plasma frequency is 4.15 eV in the ab plane and 4.18 along c, with a root mean square of 4.16. On their own k-mesh, these sums have 0.82 states per eV and atom at the Fermi level.", "The resistivity times λ is 16.7 × 10⁻¹⁶ Ω m² in the ab plane and 17.2 along c, with a harmonic mean of 16.8."]}, "run_times": {"this_property": ["r²SCAN single point with band energies (10 atoms, 128 k-points, bands at 40 k-points): 22 s on 4 vCPUs (AMD EPYC).", "r²SCAN single point with band energies, 6 runs (10 atoms, 128 k-points): from 11 s (bands at 162 k-points) to 21 s (bands at 320 k-points) on 16 vCPUs (AMD EPYC), summing to 88 s.", "BoltzTraP2, band interpolation and Boltzmann transport, 4 runs (10 atoms, 10 bands): from 7 s (162 irreducible k-points) to 11 s (77 irreducible k-points) on 4 vCPUs (Intel Xeon), summing to 38 s.", "Together these used 27 vCPU-minutes."]}}